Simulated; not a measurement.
{"formula": "YBi3S6", "space_group": "P2_1/m", "property": "band gap under pressure", "method": {"name": "r²SCAN+rVV10, from cells of slightly less and more volume with the shape and atoms relaxed, at 0 K", "program": "dft", "known_error": "In our tests of r²SCAN on nine mostly stiff crystals without moments, the gap's dE/d ln V was on average 1.0 eV from the measured one and its dE/dP 7 meV per GPa, though a soft crystal's error per GPa can be many times that."}, "notes": ["The slopes leave out spin–orbit coupling, which can change them.", "The remaining notes are on the crystal's structure and ground state.", "Without spin–orbit coupling, the gap in r²SCAN+rVV10 of a compound of Pb, Bi or Po can be far wider than the real one, as it is in PbTe and Bi₂Te₃.", "With spin–orbit coupling a gap in r²SCAN+rVV10 is usually too narrow, so it needn't be nearer the real one than the gap without."], "caution": "Some of these results are doubtful; see the notes after them.", "structure": {"cell": {"a": 11.54, "b": 3.937, "c": 11.412, "beta": 104.89}, "sites": [["Y", "2e", 0.1848, 0.25, 0.0367], ["Bi", "2e", 0.334, 0.25, 0.4236], ["Bi", "2e", 0.589, 0.25, 0.1548], ["Bi", "2e", 0.9865, 0.25, 0.6936], ["S", "2e", 0.1174, 0.25, 0.4669], ["S", "2e", 0.254, 0.25, 0.8075], ["S", "2e", 0.5951, 0.25, 0.4167], ["S", "2e", 0.6198, 0.25, 0.9331], ["S", "2e", 0.7897, 0.25, 0.7707], ["S", "2e", 0.9598, 0.25, 0.1046]], "relaxed_in": "r²SCAN+rVV10", "starting_structure": "a calculated one from the Alexandria database"}, "values": {"gap_slope_with_pressure_meV_per_GPa": -11.2, "gap_slope_with_log_volume_eV": 0.52, "least_direct_gap_slope_with_log_volume_eV": null, "hydrostatic_bulk_modulus_GPa": 46.3}, "ground_state": {"method": "r²SCAN+rVV10", "program": "dft", "energy_above_hull_meV_per_atom": 19, "band_gap_eV": 1.41, "band_gap_with_spin_orbit_eV": 0.88, "magnetic_order": "none"}, "notes_on_the_results": {"notes": ["With 2% less and more volume (steps of 0.02 in ln V), and the shape and atoms relaxed, the pressure changes by +1.01 and −0.84 GPa, which is a bulk modulus of 46.3 GPa. Each 1% of volume changes a by 0.23%, b by 0.23% and c by 0.52%, and the angles too.", "The r²SCAN+rVV10 gap changes by −14 meV when squeezed and by +7 meV when stretched, so dE/d ln V is 0.52 eV and dE/dP is −11.2 meV per GPa. The two sides differ, so that slope is rough.", "The least direct gap changes by −35 meV when squeezed and by −22 meV when stretched. Those make no single slope. The squeezed side alone gives a dE/d ln V of 1.77 eV and the stretched side −1.10, and neither counts as a result.", "A slope of under 1 eV in the volume is within the method's error, so even its sign is unsure."]}, "run_times": {"this_property": ["r²SCAN+rVV10 relaxation in a fixed cell, 9 runs (20 atoms, 80 k-points): from 22 s (3 steps) to 52 s (6 steps) on 16 vCPUs, summing to 5.2 min.", "r²SCAN+rVV10 single point with band energies, 3 runs (20 atoms, 20 k-points): from 9 s (bands at 34 k-points) to 11 s (bands at 54 k-points) on 16 vCPUs (AMD EPYC), summing to 31 s.", "Together these used 92 vCPU-minutes."]}}